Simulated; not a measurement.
{"formula": "Rb2ThPuTe4", "space_group": "P2/m", "property": "band gap", "method": {"name": "HSE06, without phonons or spin–orbit coupling", "program": "dft", "known_error": "In our tests HSE06 left no gap in two magnets that are measured to have one of about 1 eV or more."}, "notes": ["The calculation keeps the crystal's symmetry, so it could miss a gap that needs orbitals or charges to order, or atoms to pair.", "The remaining notes are on the crystal's structure and ground state.", "A partly filled 5f shell has several states in r²SCAN, and a calculation can end in one that is up to 0.1 eV per atom above the lowest, with another gap and another ranking of the magnetic orders. In our tests, r²SCAN's volumes for metals with moments on plutonium ran from 6% too small to 10% too large.", "The ground state's moments on plutonium are the spins alone, without the orbital moments that spin–orbit coupling brings. The real moments on plutonium, and their order, may be quite different, and in many such metals they vanish.", "DFT can miss strong correlation in the 5f bands of plutonium, so the real states at the Fermi level may be quite different.", "r²SCAN+rVV10 can give a metal moments that are too large, or that the real one lacks, and can choose the wrong order."], "caution": "The crystal's structure or ground state is in some doubt; see the notes after the results.", "values": {"band_gap_eV": 0.0}, "structure": {"cell": {"a": 7.954, "b": 4.608, "c": 8.859, "beta": 107.42}, "sites": [["Rb", "1a", 0, 0, 0], ["Rb", "1e", 0.5, 0.5, 0], ["Th", "1f", 0, 0.5, 0.5], ["Pu", "1g", 0.5, 0, 0.5], ["Te", "2m", 0.2323, 0, 0.709], ["Te", "2n", 0.258, 0.5, 0.2922]], "relaxed_in": "r²SCAN+rVV10", "starting_structure": "a calculated one from the Alexandria database"}, "ground_state": {"method": "r²SCAN+rVV10", "program": "dft", "energy_above_hull_meV_per_atom": 8, "band_gap_eV": 0.0, "band_gap_with_spin_orbit_eV": 0.0, "magnetic_order": "antiferromagnetic", "kind_of_order_is_decided_in_this_method": false}, "notes_on_the_results": {"notes": ["The bands touch, cross or nearly do, so any gap is under 0.05 eV.", "The band edges aren't followed once the gap has closed, so how far the bands overlap or have crossed is unknown.", "The remaining notes are on the crystal's structure and ground state.", "The magnetic order is undecided, since the lowest states are too close to rank with confidence."]}, "run_times": {"this_property": ["HSE06 single point with band energies, 2 runs (16 atoms, 30 k-points, bands at 13 k-points, spin-polarised): 35 to 48 min each on 32 vCPUs (Intel Xeon).", "PBEsol+U single point, 3 runs (16 atoms, 6 k-points, spin-polarised): 34 s to 2.3 min each on 4 vCPUs (Intel Xeon), summing to 3.8 min.", "PBEsol+U search for the lowest filling of the orbitals (16 atoms, 6 k-points, spin-polarised, light settings): 3.6 min on 4 vCPUs (Intel Xeon).", "Together these used 44 vCPU-hours."]}}